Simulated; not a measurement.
{"formula": "Tl3TaS4", "space_group": "I-43m", "property": "relaxed structure and ground state", "method": {"name": "PBE", "program": "dft", "in_general": "The crystal is relaxed with density functional theory in a plane-wave PAW code, using PBE, a GGA functional, with spin. DFT starts from a learned potential's guess (PET-MAD or PET-OMat) where that lies near the starting structure, and from the starting structure too where the guess goes far. A few collinear magnetic orders are tried wherever a moment survives, and the relaxation keeps the starting symmetry unless such an order lowers it. All this is at 0 K, for perfectly ordered crystals, without zero-point energy, spin–orbit coupling, a Hubbard U or long-range dispersion forces.", "caveats": ["Spin–orbit coupling, which is left out, may narrow this gap. In our tests on 202 insulators with thallium, pooled over methods from PBE and r²SCAN to hybrids and G₀W₀, it took 0.15 eV off the gap in the median, and up to 1.0."]}, "structure": {"cell": {"a": 7.843}, "sites": [["Tl", "6b", 0, 0.5, 0.5], ["Ta", "2a", 0, 0, 0], ["S", "8c", 0.1685, 0.1685, 0.1685]], "relaxed_in": "PBE", "starting_structure": "a measured one from the Crystallography Open Database", "before_relaxation": {"space_group": "I-43m", "cell": {"a": 7.67}, "sites": [["Tl", "6b", 0, 0.5, 0.5], ["Ta", "2a", 0, 0, 0], ["S", "8c", 0.18, 0.18, 0.18]]}}, "values": {"volume_Å3_per_atom": 30.16, "density_g_per_cm3": 6.35, "formation_energy_eV_per_atom": -0.699, "band_gap_eV": 2.55, "least_direct_gap_eV": 2.62, "magnetic_order": "none"}, "measured": ["Measured at an unlisted temperature: a = 7.670 Å (Crevecoeur, Acta Crystallographica 17, 757, 1964; COD 2310548). The relaxed volume is 6.9% larger. In the measured cell, the relaxed fractional coordinates put every atom within 0.16 Å of its measured place."], "notes_on_the_results": {"notes": ["Relaxed Tl₃TaS₄: space group I-43m, 8 atoms in the primitive cell, 30.16 Å³ per atom, 6.35 g/cm³", "Neighbours: Tl has 4 S at 3.20 Å [TlS₄, with angles of 71 and 131°]. Ta has 4 S at 2.29 Å [TaS₄ tetrahedron]. S has 1 Ta at 2.29 Å and 3 Tl at 3.20 Å. The shortest Tl–Tl distance is 3.92 Å and Tl–Ta 3.92 Å.", "Formation energy: −0.699 eV per atom, from hcp Tl (space group P6_3/mmc), bcc Ta (space group Im-3m) and orthorhombic S₈ (space group Fddd).", "Magnetism: no moments survive from a start with parallel spins.", "Band gap (PBE): 2.55 eV, indirect, from N to H. The least direct gap is 2.62 eV, at H. Spin–orbit coupling, which is left out, may narrow this gap. In our tests on 202 insulators with thallium, pooled over methods from PBE and r²SCAN to hybrids and G₀W₀, it took 0.15 eV off the gap in the median, and up to 1.0."]}, "run_times": {"this_calculation": ["PBE single point (8 atoms, 4×4×4 k-mesh, spin-polarised): 6 s on 4 vCPUs (AMD EPYC).", "PBE relaxation, 2 runs (8 atoms): 14 s (4×4×4 k-mesh, 5 steps) and 14 s (6×6×6 k-mesh, 2 steps) on 4 vCPUs (Intel Xeon).", "PBE single point with band energies, 2 runs (8 atoms, 32 k-points): 9 s (bands at 8 k-points) and 12 s (bands at 19 k-points) on 4 vCPUs (Intel Xeon).", "Together these used 3.7 vCPU-minutes."]}}